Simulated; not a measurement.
{"formula": "CsAuPSe2S", "space_group": "C2/m", "property": "refractive index and optical absorption", "method": {"name": "r²SCAN+rVV10 by independent particles, moved to HSE06's gap, without excitons, local fields, phonons or spin–orbit coupling", "program": "dft", "known_error": "In our tests on 54 crystals with direct gaps over 1.2 eV, it missed the refractive index measured below the gap by 3% on average, while Abbe numbers were about a quarter too high, and absorption near the edge was often only half the measured."}, "notes": ["Local fields, which are strong in a molecule or a molecular ion, would lower the index most along its bonds, and can halve the birefringence. If p, d or f levels of Au form a band edge, spin–orbit coupling mixes them, which can brighten a weak or forbidden transition, though not one that parity forbids, and can shrink the spread between polarisations.", "The onsets share the error of HSE06's gap. In our tests on 150 semiconductors to which it gave 1 to 4 eV, HSE06 missed the measured gap by 0.3 eV on average, and was up to about 1 eV too narrow in ionic ones.", "Coordinates of k are in the reciprocal axes of the conventional cell.", "The remaining notes are on the crystal's structure and ground state.", "The gap in r²SCAN+rVV10 is typically 20 to 30% too narrow, by our tests."], "caution": "Some of these results are doubtful; see the notes after them.", "structure": {"cell": {"a": 12.617, "b": 7.316, "c": 8.141, "beta": 112.42}, "sites": [["Cs", "4i", 0.2038, 0, 0.7573], ["Au", "4g", 0, 0.2457, 0], ["P", "4i", 0.4751, 0, 0.351], ["Se", "8j", 0.0668, 0.248, 0.3202], ["S", "4i", 0.3063, 0, 0.2296]], "relaxed_in": "r²SCAN+rVV10", "starting_structure": "a calculated one from the Open Quantum Materials Database"}, "values": {"refractive_index_at_long_wavelengths": 2.35, "electronic_permittivity": 5.51, "refractive_index_at_589_nm": 2.53, "refractive_index_at_589_nm_by_polarisation": {"nearly perpendicular to the bc plane": 2.37, "at 9° from c": 2.58, "along b": 2.64}, "birefringence_at_long_wavelengths": 0.164, "birefringence_at_589_nm": 0.263, "abbe_number": null, "onset_of_direct_absorption_at_1_per_μm_eV": 2.39, "onset_above_band_gap_eV": 0.32, "onset_of_direct_absorption_at_10_per_μm_eV": 3.38, "direct_absorption_at_589_nm_per_μm": 0.13, "efficiency_of_an_ideal_solar_cell_0.5_μm_thick_by_direct_absorption_percent": 13.6}, "ground_state": {"method": "r²SCAN+rVV10", "program": "dft", "energy_above_hull_meV_per_atom": 0, "magnetic_order": "none"}, "notes_on_the_results": {"notes": ["Every transition is moved up by 0.59 eV, which makes the least direct gap 2.10 eV, as in HSE06. The band gap in HSE06 is 2.07 eV, and without phonons nothing is absorbed between the two.", "The transition across r²SCAN+rVV10's least direct gap, at a point near k = (0.12, 0, −0.48), is weak: its Kane energy 2|p|²/m is 0.10 eV, as a mean over polarisations. The first transition at that point whose mean Kane energy is 1 eV or more lies 1.31 eV higher.", "Some polarisation reaches 1 per μm at 2.20 eV, and at 3.11 eV all of them do, a spread of 0.92 eV. The first polarisation lies along b and the last at 43° from a, 90° apart.", "Up to 9 eV, the mean ε₂, smoothed by 0.1 eV, has a peak of 7.4 at 6.2 eV.", "Light of 589 nm lies above the direct gap, so the index there is the real part of a complex one, which we haven't tested and which can change fast with the wavelength. The mean index rises by 0.1477 from 656 to 486 nm, for an Abbe number of 10.4, which doesn't count, since the crystal absorbs at or near those wavelengths.", "Sunlight (AM1.5G) offers 13.0 mA/cm² above the band gap of 2.07 eV, of which a film 500 nm thick on a mirror, with no reflection at its front, absorbs 8.4. With only the radiative loss of a perfect absorber with that gap, a film's efficiency would be 13.6%."]}, "run_times": {"this_property": ["HSE06 single point with band energies (12 atoms, 48 k-points, bands at 5 k-points): 26 s on 16 vCPUs (Intel Xeon).", "r²SCAN+rVV10 single point with independent-particle optics (12 atoms, 48 k-points, 133 bands, k·p interpolation between the k-points): 2.1 min on 4 vCPUs (Intel Xeon).", "r²SCAN+rVV10 single point with independent-particle optics (12 atoms, 48 k-points, 1 k-point for the optics, 23 empty bands): 69 s on 4 vCPUs (Intel Xeon).", "Together these used 20 vCPU-minutes."]}}